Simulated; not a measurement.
{"material": "amorphous SiO₂/largely crystalline HfO₂ with an oxide layer of 50% Ge and 50% Li, at 3.6×10¹⁴ cations/cm²", "family": "thinner and thicker dipole layers between amorphous silica and largely crystalline hafnia", "design": {"dopant": "Li", "codopant": "Ge", "share": 50, "cations": 4}, "added_cations_1e14_per_cm2": {"Ge": 1.81, "Li": 1.81}, "method": "Learned potentials made this structure. NEP89 quenched the two films, and PET-MAD relaxed them, and then, with every mass set to 25 u, melted the middle of the stack at 5000 K, held it at 3200 K for 4.5 ps, cooled it to 1400 K in 9 ps and then to 100 K, and relaxed it. r²SCAN at 500 eV (PAW, Γ point, dipole correction) then relaxed it for up to 12 steps, towards 0.12 eV/Å. Atoms tagged 0 stayed where the potentials put them, and those tagged 2 moved as one body. The undoped stacks' and crystalline oxides' values were calculated beforehand in the DFT code, with the same PAW files. A threshold shift is the vacuum step of a blank, which is the same stack with a layer of HfO₂, less this stack's. The blank's layer has as many cations as this one. What HSE06 adds to the blank is taken from a blank with eight. No cell was tested for whether bonds still join the silica to the hafnia.", "check_against_measurements": "At this dose the method failed its check. With La, Al and Y, mean shifts from the blank were 0.165 V off, where predicting no shift gives 0.166, though the three came out in the measured order. From the stack with no layer, which wasn't the check's zero, they were 0.05 V off. The measured values were interpolated or scaled from other doses, and the other elements and quantities are unchecked at this one. No measured shift was compared for Ge. No measured shift was compared for Li.", "limits": "There is no silicon channel, gate metal or fixed charge, and the layer was put at the interface by hand. The potentials have no explicit long-range electrostatics. PET-MAD's energies favour large dipoles more than r²SCAN's do, so it probably exaggerates differences between layers. The slab's free faces can set its gap. The melt's height is fixed by an assumed volume for each oxide, which the added thickness mostly repeats.", "note": "This is one small glass. Its step scatters from glass to glass by 0.6 to 1.2 V, depending on the layer, so only the mean of many is a prediction. A state's shares are as the DFT code divides it among the atoms, and another division would give other shares.", "zero_of_the_shifts": "The blank only adds HfO₂ to HfO₂, which should shift nothing, yet its vacuum step lies 0.21 ± 0.05 V from that of the stack with no layer, for an unknown cause. So the zero of these shifts is unsure by about that much, and those from the blank were mostly more negative than the measured ones.", "threshold_shift_of_all_cells_V": {"mean": -0.476, "standard_error": 0.076, "cells": 126, "mean_from_the_stack_with_no_layer": -0.257}, "r2SCAN": {"vacuum_step_hafnia_less_silica_eV": -2.023, "slab_gap_eV": 3.959, "highest_filled_state_shares": {"Si": 0.03, "O": 0.95, "Hf": 0.0, "Ge": 0.0, "Li": 0.02}, "lowest_empty_state_shares": {"Si": 0.0, "O": 0.43, "Hf": 0.51, "Ge": 0.06, "Li": 0.0}, "threshold_shift_V": -0.192, "largest_force_left_eV_per_angstrom": 0.088, "dopants": {"Ge": {"effective_coordination_number": 4.42, "oxygen_bond_angstrom": 1.796, "share_of_its_oxygens_on_Si": 0.11, "share_of_its_oxygens_on_Hf": 0.89}, "Li": {"effective_coordination_number": 3.07, "oxygen_bond_angstrom": 1.939, "share_of_its_oxygens_on_Si": 0.67, "share_of_its_oxygens_on_Hf": 0.83}}, "Si_O_Si_bridges": 44, "oxygens_on_one_Si": 8, "O_O_bonds": 0}, "structure_from_the_learned_potentials": {"cell_angstrom": [10.5, 10.5, 28.0], "elements": "Si O Si Si Si O O Si O O Si O O O O O Si O Si O O O O Si O Si Si O O O O Si O O O Si Si Si O O O Si Si Si Si O Si O O O O O O Si O O Si O O O O O O O O O Si O O Si O O Hf Hf O O O O Hf O Hf O O O O O O O Hf O O O O Hf Hf O O O Hf Hf O O Hf Hf O O O Hf O O O O O O O Hf Hf O Hf O O O O O O O O Hf O Hf O Hf Hf O O Hf O Hf O Hf O Hf Hf O O O O O Ge O Li Li Ge", "tags": "000101000001100001110101011000110100001110110110101011000011010011101011212221211122111211212222122122212211221122212211112211121211211221221111111111111", "positions_angstrom": [[4.517, 4.554, 6.456], [3.075, 4.313, 7.15], [4.161, 9.939, 6.474], [7.993, 6.858, 12.33], [8.043, 7.101, 6.539], [4.131, 0.192, 10.458], [4.951, 3.144, 5.8], [3.866, 0.668, 8.954], [1.1, 3.578, 8.817], [8.564, 9.489, 8.905], [5.426, 1.963, 6.817], [10.416, 1.668, 12.406], [9.567, 10.223, 13.83], [9.339, 2.092, 8.545], [1.422, 2.11, 6.709], [8.844, 5.83, 5.943], [1.598, 0.598, 7.29], [6.466, 6.235, 12.199], [5.52, 2.996, 14.311], [8.187, 7.997, 11.176], [9.036, 8.365, 6.601], [0.092, 2.66, 14.982], [6.899, 2.22, 7.383], [10.489, 4.943, 11.764], [2.257, 0.732, 8.768], [5.207, 6.737, 11.289], [8.78, 9.408, 10.548], [7.51, 6.721, 8.037], [4.508, 1.939, 8.171], [8.569, 0.456, 6.648], [2.529, 8.368, 11.238], [2.318, 6.862, 11.873], [5.689, 4.797, 7.563], [4.621, 6.271, 14.183], [2.621, 10.382, 6.254], [6.006, 6.187, 8.336], [9.541, 4.578, 6.658], [8.461, 1.982, 7.164], [3.746, 6.109, 11.6], [5.662, 6.142, 9.87], [10.296, 9.64, 11.183], [9.264, 9.726, 7.438], [3.652, 1.133, 13.52], [3.8, 9.397, 11.407], [1.624, 3.633, 7.264], [4.201, 3.468, 15.114], [9.671, 0.216, 12.334], [5.227, 0.574, 6.002], [6.602, 4.211, 14.306], [0.638, 4.596, 6.399], [2.232, 1.878, 13.61], [5.017, 7.252, 7.615], [8.218, 0.186, 11.443], [5.823, 0.328, 15.373], [9.304, 4.631, 8.292], [4.519, 5.859, 5.466], [5.155, 7.275, 5.988], [0.322, 10.137, 7.482], [9.176, 5.767, 12.235], [7.015, 9.765, 15.162], [6.736, 7.377, 5.604], [2.002, 6.883, 13.484], [4.384, 8.617, 5.567], [4.37, 9.854, 8.113], [1.084, 6.03, 11.205], [9.888, 3.851, 10.712], [0.75, 2.548, 13.496], [8.979, 3.137, 6.142], [5.084, 8.372, 11.38], [10.008, 3.449, 9.177], [6.455, 1.773, 14.982], [0.741, 4.076, 12.912], [3.725, 2.961, 21.014], [3.839, 3.924, 17.018], [8.968, 1.55, 20.529], [3.727, 1.588, 22.489], [1.978, 4.079, 20.712], [1.709, 0.095, 16.902], [0.226, 2.964, 21.01], [7.31, 2.612, 18.96], [5.442, 1.187, 18.527], [1.995, 3.027, 16.991], [5.474, 1.55, 20.528], [3.723, 6.848, 22.46], [4.234, 0.513, 14.954], [0.075, 7.95, 18.855], [2.667, 5.799, 16.243], [1.98, 9.335, 20.7], [5.584, 6.54, 18.306], [8.877, 4.879, 16.709], [7.226, 4.409, 22.533], [0.442, 5.393, 18.046], [3.722, 4.406, 22.534], [0.229, 8.218, 20.98], [5.474, 5.557, 22.098], [8.974, 4.076, 20.718], [7.266, 0.101, 18.502], [3.731, 9.644, 22.518], [8.978, 0.294, 22.106], [2.08, 6.566, 18.244], [5.473, 4.076, 20.722], [0.228, 4.409, 22.527], [7.228, 8.215, 20.985], [6.372, 6.15, 14.888], [0.225, 6.848, 22.452], [5.471, 6.804, 20.506], [3.637, 0.24, 18.602], [9.077, 6.401, 18.269], [5.483, 9.333, 20.703], [1.978, 6.808, 20.502], [9.361, 10.075, 17.006], [7.148, 7.924, 18.863], [7.223, 1.59, 22.49], [0.23, 9.646, 22.518], [0.228, 1.59, 22.48], [9.003, 1.138, 18.51], [3.73, 8.216, 20.982], [7.223, 6.849, 22.461], [7.243, 3.772, 17.318], [3.779, 5.428, 18.499], [3.572, 8.416, 15.306], [3.524, 10.219, 12.758], [8.97, 6.805, 20.503], [7.232, 9.645, 22.524], [5.712, 5.097, 16.709], [6.067, 7.507, 16.541], [0.33, 0.147, 18.955], [1.977, 5.557, 22.091], [8.803, 7.601, 16.778], [7.223, 2.962, 21.015], [0.118, 2.672, 18.731], [7.415, 9.005, 17.112], [8.975, 5.556, 22.093], [3.82, 7.991, 18.519], [7.287, 5.336, 18.655], [5.481, 0.294, 22.107], [1.981, 1.552, 20.527], [10.485, 3.589, 16.819], [8.978, 9.334, 20.701], [1.981, 0.294, 22.104], [5.498, 2.623, 17.187], [1.994, 1.512, 18.432], [3.392, 9.392, 16.985], [1.619, 8.18, 17.038], [3.7, 2.723, 18.89], [5.419, 10.275, 16.907], [8.81, 2.325, 16.877], [4.828, 2.179, 13.035], [0.391, 9.373, 17.667], [7.856, 7.245, 13.913], [9.35, 0.99, 15.216], [8.558, 8.887, 14.41], [3.106, 6.818, 14.844]]}, "structure_after_r2SCAN": {"cell_angstrom": [10.5, 10.5, 28.0], "elements": "Si O Si Si Si O O Si O O Si O O O O O Si O Si O O O O Si O Si Si O O O O Si O O O Si Si Si O O O Si Si Si Si O Si O O O O O O Si O O Si O O O O O O O O O Si O O Si O O Hf Hf O O O O Hf O Hf O O O O O O O Hf O O O O Hf Hf O O O Hf Hf O O Hf Hf O O O Hf O O O O O O O Hf Hf O Hf O O O O O O O O Hf O Hf O Hf Hf O O Hf O Hf O Hf O Hf Hf O O O O O Ge O Li Li Ge", "tags": "000101000001100001110101011000110100001110110110101011000011010011101011212221211122111211212222122122212211221122212211112211121211211221221111111111111", "positions_angstrom": [[4.517, 4.554, 6.456], [3.075, 4.313, 7.15], [4.161, 9.939, 6.474], [7.983, 6.913, 12.329], [8.043, 7.101, 6.539], [4.154, 0.226, 10.459], [4.951, 3.144, 5.8], [3.866, 0.668, 8.954], [1.1, 3.578, 8.817], [8.564, 9.489, 8.905], [5.426, 1.963, 6.817], [10.407, 1.754, 12.373], [9.515, 10.342, 13.807], [9.339, 2.092, 8.545], [1.422, 2.11, 6.709], [8.844, 5.83, 5.943], [1.598, 0.598, 7.29], [6.46, 6.287, 12.203], [5.485, 3.084, 14.326], [8.17, 8.073, 11.198], [9.036, 8.365, 6.601], [0.075, 2.758, 14.955], [6.899, 2.22, 7.383], [10.483, 5.009, 11.735], [2.257, 0.732, 8.768], [5.2, 6.779, 11.285], [8.774, 9.465, 10.544], [7.51, 6.721, 8.037], [4.508, 1.939, 8.171], [8.569, 0.456, 6.648], [2.526, 8.431, 11.231], [2.308, 6.926, 11.86], [5.689, 4.797, 7.563], [4.622, 6.396, 14.189], [2.621, 10.382, 6.254], [6.006, 6.187, 8.336], [9.541, 4.578, 6.658], [8.461, 1.982, 7.164], [3.738, 6.166, 11.616], [5.649, 6.167, 9.872], [10.285, 9.71, 11.185], [9.264, 9.726, 7.438], [3.629, 1.21, 13.505], [3.804, 9.446, 11.414], [1.624, 3.633, 7.264], [4.161, 3.566, 15.111], [9.649, 0.309, 12.303], [5.227, 0.574, 6.002], [6.572, 4.296, 14.363], [0.638, 4.596, 6.399], [2.208, 1.948, 13.579], [5.017, 7.252, 7.615], [8.208, 0.266, 11.404], [5.77, 0.41, 15.363], [9.304, 4.631, 8.292], [4.519, 5.859, 5.466], [5.155, 7.275, 5.988], [0.322, 10.137, 7.482], [9.174, 5.834, 12.209], [6.951, 9.838, 15.147], [6.736, 7.377, 5.604], [1.986, 6.965, 13.47], [4.384, 8.617, 5.567], [4.37, 9.854, 8.113], [1.082, 6.093, 11.182], [9.889, 3.898, 10.702], [0.734, 2.634, 13.468], [8.979, 3.137, 6.142], [5.08, 8.414, 11.395], [10.008, 3.449, 9.177], [6.409, 1.853, 14.998], [0.74, 4.161, 12.894], [3.69, 3.057, 21.006], [3.808, 4.029, 17.012], [8.933, 1.646, 20.52], [3.692, 1.685, 22.48], [1.942, 4.175, 20.703], [1.662, 0.215, 16.901], [0.191, 3.06, 21.001], [7.288, 2.715, 18.945], [5.409, 1.291, 18.518], [1.958, 3.145, 16.997], [5.438, 1.646, 20.52], [3.688, 6.945, 22.451], [4.181, 0.607, 14.962], [0.021, 8.06, 18.848], [2.654, 5.918, 16.232], [1.945, 9.432, 20.692], [5.544, 6.645, 18.302], [8.849, 4.987, 16.715], [7.19, 4.506, 22.524], [0.414, 5.505, 18.033], [3.687, 4.503, 22.526], [0.193, 8.315, 20.972], [5.438, 5.653, 22.089], [8.939, 4.172, 20.709], [7.231, 0.208, 18.486], [3.696, 9.741, 22.51], [8.943, 0.39, 22.097], [2.052, 6.668, 18.234], [5.438, 4.173, 20.714], [0.192, 4.505, 22.518], [7.193, 8.312, 20.976], [6.358, 6.25, 14.907], [0.189, 6.945, 22.444], [5.436, 6.9, 20.498], [3.597, 0.352, 18.584], [9.039, 6.507, 18.257], [5.447, 9.43, 20.694], [1.942, 6.905, 20.493], [9.326, 10.169, 17.0], [7.112, 8.031, 18.855], [7.187, 1.687, 22.481], [0.194, 9.743, 22.51], [0.192, 1.686, 22.471], [8.969, 1.243, 18.499], [3.694, 8.312, 20.973], [7.187, 6.945, 22.452], [7.214, 3.881, 17.308], [3.742, 5.527, 18.499], [3.531, 8.522, 15.306], [3.543, 10.285, 12.759], [8.934, 6.901, 20.494], [7.197, 9.742, 22.515], [5.669, 5.206, 16.715], [6.028, 7.611, 16.541], [0.294, 0.249, 18.968], [1.942, 5.653, 22.082], [8.752, 7.691, 16.766], [7.188, 3.059, 21.007], [0.075, 2.778, 18.718], [7.379, 9.11, 17.103], [8.94, 5.653, 22.084], [3.785, 8.094, 18.514], [7.249, 5.441, 18.646], [5.445, 0.391, 22.098], [1.946, 1.649, 20.518], [10.456, 3.701, 16.796], [8.942, 9.43, 20.692], [1.946, 0.391, 22.096], [5.467, 2.731, 17.187], [1.956, 1.621, 18.423], [3.35, 9.504, 16.98], [1.591, 8.297, 17.055], [3.67, 2.822, 18.883], [5.382, 10.381, 16.904], [8.786, 2.428, 16.858], [4.812, 2.261, 13.044], [0.358, 9.487, 17.665], [7.864, 7.3, 13.913], [9.327, 1.095, 15.2], [8.47, 9.01, 14.343], [3.091, 6.924, 14.827]]}, "run_times": ["melt and quench of 2 cells with the learned potential PET-MAD, 64 runs (153 atoms): 1,897 to 5,195 s each on 4 vCPUs (AMD EPYC, Intel Xeon).", "r²SCAN relaxation, 127 runs (153 atoms): 91 to 842 s each on 16 vCPUs (AMD EPYC, Intel Xeon).", "HSE06 single point, 4 runs (153 atoms): 380 to 517 s each on 16 vCPUs (AMD EPYC)."]}